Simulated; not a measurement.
{"formula": "Nb3Mo4", "space_group": "R-3", "property": "relaxed structure and formation energy", "method": {"name": "r²SCAN", "program": "dft", "known_error": "On alloys and other crystals with few anions or none in our tests, it missed measured formation enthalpies by 0.05 eV per atom and volumes by 1.5% on average. Its competing phases and elements may have used any of our builds. Put on one zero, their energies agreed within 0.13 meV per atom in nine of ten, but about one magnetic run in fifty ended in another state."}, "notes": ["A learned potential took the relaxation's first steps, and DFT finished it. No distortion of lower symmetry was looked for, except any that an order of spins or orbitals brings, so the crystal may be unstable against one.", "The hull is built from a list of measured and predicted phases of these elements, in the same method. Most of those were relaxed by a learned potential and then loosely by DFT, which in a few left the potential's cell as it was.", "In our tests the cohesive energies of 22 transition metals missed by 0.4 eV per atom on average, and a compound carries its elements' errors in proportion.", "The states at the Fermi level are averaged over about 0.1 eV.", "A label such as Mo1 counts that element's sites, in the structure's order.", "The formation energy is relative to bcc Nb and bcc Mo."], "values": {"formation_energy_eV_per_atom": -0.121, "energy_above_hull_meV_per_atom": 10, "cohesive_energy_eV_per_atom": 6.1, "band_gap_eV": 0.0, "states_at_fermi_level_per_eV_per_atom": 0.54, "unenhanced_sommerfeld_coefficient_mJ_per_K2_per_mol_of_atoms": 1.28, "density_g_per_cm3": 9.51, "volume_Å3_per_atom": 16.53, "magnetic_order": "none", "dimensions_of_bonding": 3, "is_polar": false, "nearest_neighbours_Å": {"Mo–Mo": 2.76, "Nb–Mo": 2.77}, "neighbours": {"Nb": "9 Mo (8 at 2.77 to 2.80 and 1 at 3.21 Å) and 5 Nb at 3.21 Å", "Mo1": "8 Mo (2 at 2.78 and 6 at 3.19 Å) and 6 Nb at 2.78 Å", "Mo2": "8 Mo (6 at 2.76 and 2 at 2.78 Å) and 6 Nb at 3.21 Å", "Mo3": "7 Mo (1 at 2.76, 3 at 3.19 and 3 at 3.23 Å) and 7 Nb at 2.77 to 2.80 Å"}, "lowest_mixture_of_other_formulas": [{"formula": "Nb4Mo5", "space_group": "P-3m1", "share_of_atoms": 0.643, "formation_energy_eV_per_atom": -0.133, "structure_is_by_analogy": true}, {"formula": "Nb2Mo3", "space_group": "I4/mmm", "share_of_atoms": 0.357, "formation_energy_eV_per_atom": -0.128, "structure_is_by_analogy": true}], "energy_above_that_mixture_meV_per_atom": 10}, "structure": {"cell": {"a": 12.014, "c": 5.553}, "sites": [["Nb", "18f", 0.0479, 0.238, 0.1668], ["Mo", "3a", 0, 0, 0], ["Mo", "3b", 0, 0, 0.5], ["Mo", "18f", 0.0472, 0.2363, 0.666]], "relaxed_in": "r²SCAN", "before_relaxation": {"source": "a calculated one from the Alexandria database", "space_group": "R-3", "cell": {"a": 12.049, "c": 5.592}, "sites": [["Nb", "18f", 0.0478, 0.2379, 0.1667], ["Mo", "3a", 0, 0, 0], ["Mo", "3b", 0, 0, 0.5], ["Mo", "18f", 0.0472, 0.2363, 0.666]]}}, "notes_on_the_results": {"notes": ["Another structure of this formula, one built by analogy with a form of Ta₃Mo₄, in space group I4/mmm, lies 7 meV per atom below the crystal. That structure has a formation energy of −0.129 eV per atom and 16.6 Å³ per atom, and is listed with 7 atoms in its primitive cell. On its own mesh of k-points, that structure's gap is zero in r²SCAN.", "The relaxed crystal is itself among the listed phases, one from Alexandria.", "No lower state came from starting with parallel spins."]}, "run_times": {"relaxation_and_ground_state": ["The learned potential PET-MAD, first guess at the structure, which DFT may not use (14 atoms): 15 s on 4 vCPUs (AMD EPYC).", "r²SCAN single point, 2 runs (14 atoms): 11 s (54 k-points, spin-polarised) and 14 s (135 k-points, light settings) on 4 vCPUs (AMD EPYC).", "r²SCAN single point, 3 runs (14 atoms): from 8 s (135 k-points, spin-polarised, light settings) to 13 s (490 k-points) on 16 vCPUs (AMD EPYC), summing to 32 s.", "r²SCAN relaxation, 2 runs (14 atoms): 10 s (175 k-points, 6 steps) and 21 s (490 k-points, 5 steps) on 16 vCPUs (AMD EPYC).", "r²SCAN single point with band energies (14 atoms, 250 k-points, bands at 192 k-points): 20 s on 16 vCPUs (AMD EPYC).", "Together these used 25 vCPU-minutes."]}}